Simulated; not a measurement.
{"formula": "AgGa3As2Se2", "space_group": "P-4m2", "property": "electric field gradients and quadrupole couplings", "method": {"name": "r²SCAN", "program": "dft", "known_error": "In our tests on 74 crystals, 83 quadrupole couplings of various elements lay typically 10% from the measured ones, and within 25% four times in five, though small ones can be far off."}, "notes": ["The gradients are for atoms at rest. Vzz is the tensor's principal value of largest size. A coupling is the size of eQVzz/h, for the isotope's tabulated quadrupole moment Q (Stone, IAEA, INDC(NDS)-0833, 2021). A site's number counts its element's sites in the structure's order.", "The remaining notes are on the crystal's structure and ground state.", "r²SCAN puts Cu's and Ag's filled d levels too high, so such a compound's gap is typically 0.6 to 1.1 eV too narrow, and can close."], "structure": {"cell": {"a": 3.992, "c": 11.976}, "sites": [["Ag", "1a", 0, 0, 0], ["Ga", "1d", 0, 0, 0.5], ["Ga", "2f", 0.5, 0.5, 0.2637], ["As", "2g", 0, 0.5, 0.3814], ["Se", "2g", 0, 0.5, 0.855]], "relaxed_in": "r²SCAN", "starting_structure": "a calculated one, made by putting other elements into a structure from the Materials Project or the Crystallography Open Database and relaxing it with the learned potential PET-OMat"}, "values": {"sites": {"Ag": {"Vzz_1e21_V_per_m2": -6.24, "asymmetry": 0.0}, "Ga1": {"Vzz_1e21_V_per_m2": -0.074, "asymmetry": 0.0, "isotope": "69Ga", "quadrupole_coupling_size_MHz": 0.304, "highest_NQR_line_MHz": 0.152}, "Ga2": {"Vzz_1e21_V_per_m2": -3.11, "asymmetry": 0.42, "isotope": "69Ga", "quadrupole_coupling_size_MHz": 12.9, "highest_NQR_line_MHz": 6.62}, "As": {"Vzz_1e21_V_per_m2": 0.21, "asymmetry": 0.43, "Vzz_axis": "along c", "isotope": "75As", "quadrupole_coupling_size_MHz": 1.62, "highest_NQR_line_MHz": 0.833}, "Se": {"Vzz_1e21_V_per_m2": -23.8, "asymmetry": 0.58}}}, "ground_state": {"method": "r²SCAN", "program": "dft", "energy_above_hull_meV_per_atom": 17, "magnetic_order": "none"}, "notes_on_the_results": {"notes": ["By Löwdin's projections, As's p orbital along the axis of Vzz holds 1.21 electrons, and the two across it 1.22 each on average. These counts move charge from anions to cations, so they compare only between sites with like neighbours, and to about 0.03 electron. So small an imbalance says little about the gradient."]}, "run_times": {"this_property": ["r²SCAN single point with electric field gradients (8 atoms, 196 k-points): 14 s on 4 vCPUs (Intel Xeon).", "r²SCAN single point (8 atoms, 196 k-points): 11 s on 4 vCPUs (AMD EPYC).", "Together these used 1.7 vCPU-minutes."]}}